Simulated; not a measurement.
{"formula": "ScGa7N8", "space_group": "Cm", "property": "Bader charges", "method": {"name": "r²SCAN, with Bader's analysis of the density", "program": "our DFT code", "known_error": "In our tests on over 100 crystals, our DFT code's and VASP's mean charges of an element differed by 0.01 e in the median, and by about 0.3 e at most, in perchlorates, where our DFT code's match a calculation with all the electrons."}, "notes": ["Sites are numbered by element in the order of the structure's list, and are given only where an element's atoms differ by 0.05 e or more.", "A Bader charge is not an oxidation state: in a salt it's usually smaller, and in an alloy it also counts how the atoms share the space.", "Our own script averages the atoms' charges, and gives any maximum of the density on a bond between two like atoms of a non-metal or metalloid to those atoms.", "The remaining notes are on the crystal's structure and ground state.", "The gap in r²SCAN is typically 20 to 30% too narrow, by our tests."], "values": {"mean_charges_e": {"Sc": 1.89, "Ga": 1.64, "N": -1.67}, "charges_of_unlike_sites_e": {"N1": -1.7, "N2": -1.65, "N3": -1.65, "N4": -1.7, "N5": -1.7, "N6": -1.65}, "mean_basin_volumes_Å3": {"Sc": 9.4, "Ga": 9.4, "N": 14.0}}, "structure": {"cell": {"a": 10.434, "b": 6.445, "c": 7.64, "beta": 133}, "sites": [["Sc", "2a", 0, 0, 0], ["Ga", "2a", 0.0884, 0, 0.6671], ["Ga", "2a", 0.504, 0, 0.0043], ["Ga", "2a", 0.5812, 0, 0.6645], ["Ga", "4b", 0.2518, 0.2526, 0.5012], ["Ga", "4b", 0.338, 0.248, 0.1709], ["N", "2a", 0.1984, 0, 0.9997], ["N", "2a", 0.2771, 0, 0.6679], ["N", "2a", 0.6937, 0, 0.0023], ["N", "2a", 0.7623, 0, 0.6538], ["N", "4b", 0.027, 0.2599, 0.1763], ["N", "4b", 0.4406, 0.2518, 0.5021]], "relaxed_in": "r²SCAN", "starting_structure": "an ordered model of a disordered alloy, made by putting other elements into a structure from the Materials Project or the Crystallography Open Database and relaxing it with the learned potential PET-OMat"}, "ground_state": {"method": "r²SCAN", "program": "our DFT code", "energy_above_hull_meV_per_atom": 71, "magnetic_order": "none"}, "run_times": {"this_property": ["Our DFT code, r²SCAN single point with Bader charges (16 atoms, 192 k-points): 29 s on 4 vCPUs (AMD EPYC)."]}}